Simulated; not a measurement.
{"formula": "TlNpO3", "space_group": "P4/mbm", "property": "altermagnetism and spin splitting", "method": {"name": "r²SCAN+U (U = 1 eV on Np)", "program": "dft", "known_error": "Its classing of a given order agreed with a second analysis for all 137 antiferromagnets in our tests, so it is as sure as the calculated order and structure."}, "notes": ["The values leave out spin–orbit coupling.", "The remaining notes are on the crystal's structure and ground state.", "The moments on neptunium are the spins alone, without the orbital moment, which opposes the spin and is usually as large or larger. The real moments on neptunium, and their order, may be quite different, or they may vanish.", "With spin–orbit coupling a gap in r²SCAN+U is usually too narrow, so it needn't be nearer the real one than the gap without.", "r²SCAN+U can choose the wrong magnetic order, or give one to a crystal that really has none."], "caution": "The crystal's structure or ground state is in some doubt; see the notes after the results.", "structure": {"cell": {"a": 6.139, "c": 4.341}, "sites": [["Tl", "2a", 0, 0, 0], ["Np", "2c", 0, 0.5, 0.5], ["O", "2d", 0, 0.5, 0], ["O", "4h", 0.2313, 0.7313, 0.5]], "relaxed_in": "r²SCAN+U (U = 1 eV on Np)", "starting_structure": "a calculated one, made by putting other elements into a structure from the Materials Project or the Crystallography Open Database and relaxing it with the learned potential PET-OMat"}, "values": {"is_altermagnet": false, "largest_spin_moment_within_a_sphere_μB": 1.76, "best_other_order_less_best_altermagnet_meV_per_magnetic_atom": -14}, "ground_state": {"method": "r²SCAN+U", "program": "dft", "energy_above_hull_meV_per_atom": 42, "magnetic_order": "antiferromagnetic"}, "notes_on_the_results": {"notes": ["In the calculated order, spins are opposed in 1/3 of the Np–Np pairs at 4.34 Å and in 2/3 at 6.14 Å. The real crystal's pattern can be another.", "It isn't an altermagnet, since a translation takes one spin's atoms to the other's, which makes the two spins' bands the same at every k-point. Of the orders that were searched, the best altermagnet lies 14 meV per Np higher. That compares the best order of each sort on the structure and k-points of the search's rougher runs, and so leaves out what each gains by relaxing.", "The remaining notes are on the crystal's structure and ground state.", "Learned potentials relaxed some other structures of this formula and put them higher, and DFT didn't calculate them, so one may still be lower.", "An order of the f orbitals strains the crystal by up to 0.4% and shifts atoms by up to 0.02 Å, which is averaged out in the structure that is given."]}}